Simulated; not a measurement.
{"formula": "Ag4AuIn", "space_group": "C2/m", "property": "optical response and colour of a metal", "method": {"name": "r²SCAN", "program": "dft", "known_error": "In our tests on 21 metals, its reflectance near 633 nm missed the measured one by 4 percentage points in the median, but by 19 to 28 in copper, TiN and AuAl₂, and in an earlier test by 38 in VN."}, "notes": ["The spectrum is that of independent particles, without local fields or spin–orbit coupling. The free electrons' damping isn't calculated, but taken as 0.1 eV. The transitions between bands are smeared by 0.1 eV, and their lifetimes, which would smooth peaks and dips, are left out.", "A reflectance is a flat surface's at normal incidence, and the colour is that of its mirror reflection in daylight. They and ε are means over polarisations. The film is free-standing and has that mean ε, and the sunlight is AM1.5G. The sphere is far smaller than the wavelength, and a value for a range is a mean over photon energy.", "r²SCAN puts the filled d bands of Ag too high, so any transitions from them begin too low, in a true metal by some tenths of an eV.", "The lowest plasmon is taken as the first energy at which ε₁ rises through zero with an ε₂ under 2, or under 5 if that zero is sharp."], "values": {"unscreened_plasma_energy_of_free_electrons_eV": 8.16, "least_unscreened_plasma_energy_over_polarisations_eV": 7.83, "polarisation_of_plasmon_and_onset": "none, as they are those of the mean ε", "lowest_plasmon_eV": null, "interband_onset_eV": null, "reflectance_percent": {"450 nm": 67, "550 nm": 72, "633 nm": 85, "650 nm": 86}, "permittivity_at_633_nm": {"ε1": -16, "ε2": 5.9}, "interband_ε2": {"0.5 eV": 63, "0.75 eV": 33, "1 eV": 16, "1.25 eV": 10, "1.5 eV": 7.5, "2 eV": 5.1, "3 eV": 5.3, "5 eV": 3.5}, "plasmonic_quality_−ε1/ε2_at_633_nm": 2.7, "colour_CIELAB": {"L*": 89, "a*": 4, "b*": 6, "C*": 8}, "sunlight_absorbed_by_an_opaque_piece_percent": 17, "daylight_through_a_10_nm_film_percent": 40, "width_of_hyperbolic_range_eV": 0.0, "absorption_of_a_small_sphere_in_water_um2_per_um3": {"400 to 700 nm": 24, "700 to 1350 nm": 1.4}, "mean_interband_ε2_from_800_to_2500_nm": 22}, "structure": {"cell": {"a": 9.265, "b": 4.243, "c": 5.798, "beta": 108.75}, "sites": [["Ag", "4i", 0.3324, 0, 0.1645], ["Ag", "4i", 0.3329, 0, 0.6693], ["Au", "2a", 0, 0, 0], ["In", "2c", 0, 0, 0.5]], "relaxed_in": "r²SCAN", "starting_structure": "a calculated one from the Alexandria database"}, "ground_state": {"method": "r²SCAN", "program": "dft", "energy_above_hull_meV_per_atom": 23, "magnetic_order": "none"}, "notes_on_the_results": {"notes": ["The free electrons' plasma energy is 8.16 eV (8.5 at 10° from c, 8.1 along b and 7.8 nearly perpendicular to the bc plane). The mean ε₁ first rises through zero at 7.08 eV, but with an ε₂ of 2.7 that is too damped to count as a plasmon. With such a loss a zero counts only if its width is under a fifth of its energy, and this one's width is more than that energy. The mean ε has no plasmon up to 23 eV.", "Up to 8 eV, the mean ε₂ of the transitions between bands has a local peak of 7.0 at 2.4 eV. It is already over 1 at 0.3 eV, the lowest energy that is looked at, so no onset is given.", "At 633 nm, depending on the polarisation, the reflectance runs from 83 to 87%, a contrast of 4 points.", "The absorption of a small sphere of it in water has no strong, clear peak between 0.5 and 5 eV, but rises to 106 μm² per μm³ by 5 eV. The sphere's plasmon needs ε₁ near −3.5 and a small ε₂.", "From 6.54 eV to 7.51 eV, ε₁ is negative for one polarisation and positive for another. But to count as hyperbolic it has to be larger in size than ε₂ in both, and no such range is 0.05 eV wide. Within that stretch it comes nearest at 7.32 eV, where ε is −0.06 + 2.6i at 14° from c and 0.10 + 2.6i at 33° from a."]}, "run_times": {"this_property": ["r²SCAN single point with independent-particle optics (6 atoms, 540 k-points, 89 bands, k·p interpolation between the k-points): 1.7 min on 4 vCPUs (AMD EPYC)."]}}